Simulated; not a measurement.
{"formula": "BaLu2O4", "space_group": "Pnma", "property": "point defect", "of": {"defect": "O vacancy", "site": ["O", "4c", 0.07, 0.25, 0.5738]}, "method": {"name": "DD-RSH-CAM supercell at one k-point, with the atoms relaxed from where r²SCAN left them after a search in PBEsol, and corrected for its size, with r²SCAN's changes of energy in a larger supercell of 168 atoms", "program": "VASP 6.6.1, with our DFT code for the band gap and the permittivities, and pydefect 0.10.1 for the correction", "known_error": "Seven anion vacancies' levels were 0.2 eV from measured ones on average; those tests had no larger supercell and no relaxation in the hybrid."}, "notes": ["An element's sites are numbered in the order in which the structure lists them.", "In our tests on nine oxides of Zn, Cd or main-group metals, DD-RSH-CAM's gap was always wider than the measured one, by 0.7 eV on average. So this gap may be too wide, and levels may lie nearer one edge or both than is given.", "The remaining notes are on the crystal's structure and ground state.", "The gap in r²SCAN is typically 20 to 30% too narrow, by our tests."], "caution": "Some of these results are doubtful; see the notes after them.", "values": {"host_band_gap_eV": 6.05, "stable_charges": [2, 1, 0], "further_charges_may_be_stable": true, "transition_levels": [{"charges": "+2/+1", "above_valence_band_eV": 3.81, "below_conduction_band_eV": 2.25}, {"charges": "+1/0", "above_valence_band_eV": 4.94, "below_conduction_band_eV": 1.11}], "capture_of_a_carrier": {"charge_before": 1, "captures": "hole", "zero_phonon_line_eV": 3.81, "relaxation_energy_eV": 0.99, "mean_phonon_energy_meV": 47, "huang_rhys_factor": 20.9, "classical_barrier_to_nonradiative_capture_eV": 2.0, "emission_peak_if_radiative_eV": 2.81, "emission_width_at_300_K_eV": 0.6}}, "structure": {"cell": {"a": 10.299, "b": 3.379, "c": 11.93}, "sites": [["Ba", "4c", 0.2463, 0.25, 0.1499], ["Lu", "4c", 0.0724, 0.25, 0.3897], ["Lu", "4c", 0.0782, 0.25, 0.8921], ["O", "4c", 0.07, 0.25, 0.5738], ["O", "4c", 0.2908, 0.25, 0.8461], ["O", "4c", 0.3866, 0.25, 0.5179], ["O", "4c", 0.4804, 0.25, 0.2825]], "relaxed_in": "r²SCAN", "starting_structure": "a calculated one from the Materials Project"}, "ground_state": {"method": "r²SCAN", "program": "our DFT code", "energy_above_hull_meV_per_atom": 0, "magnetic_order": "none"}, "notes_on_the_results": {"notes": ["Charges from +2 to 0 were calculated, in a supercell of 84 atoms whose images lie 10.1 Å apart. There, at one mean-value k-point, away from Γ, VASP relaxed 17 defect structures with PBEsol, and then, with r²SCAN, the best at each charge that the defect held. A relaxation stops, often at its first step in the second functional, once it is predicted to gain under 4 meV more in the first or 8 meV in the second, and that gain is counted. One that runs out of steps may have up to 50 meV left. The size correction (after Kumagai and Oba) uses a static permittivity of 16.3 to 18.8 by axis. Each of three sites of O had its own search through the charges. The numbers here are for the site O1, on which the defect costs least in r²SCAN, to within 0.1 eV, in mid-gap. Of the four sites that O has, only three were calculated.", "VASP then relaxed the perfect cell and three of the defect's structures in DD-RSH-CAM, on the same lattice. The perfect cell's atoms moved by up to 0.03 Å, which gained 0.05 eV, and the defect's structures were given the same moves beforehand. The valence-band top is the perfect cell's highest level, moved by r²SCAN's step from its k-point to the true top. The gap of 6.05 eV is DD-RSH-CAM's by our DFT code on r²SCAN's structure, plus the 0.03 eV by which relaxing widened it at the cell's k-point. DD-RSH-CAM's share of exact exchange falls from 100% at short range to 24% at long range, which is the inverse of the crystal's electronic permittivity, and is half way between at 0.3 Å.", "With r²SCAN, VASP also relaxed the states that are stable or nearly so in a larger supercell, of 168 atoms whose images lie 14.5 Å apart, and corrected them likewise. That changed their energies by −0.10 eV at +2, −0.03 eV at +1 and +0.01 eV at 0. DD-RSH-CAM wasn't run in that cell, and its energies at those charges are given the same changes.", "As the Fermi level rises through the gap, the defect's charge goes from +2 to +1, then 0. (+2/+1) lies 3.81 eV above the valence-band top and 2.25 eV below the conduction-band bottom. (+1/0) lies 4.94 eV above the valence-band top and 1.11 eV below the conduction-band bottom. No negative state was found to be stable in the gap.", "Counting from the valence-band top, the study from r²SCAN's energies, in HSE06's gap of 4.7 eV, has (+2/+1) at 2.95 eV; (+1/0) at 4.05 eV. That puts (+2/+1) 1.74 eV and (+1/0) 0.64 eV below HSE06's conduction-band bottom.", "At a charge of +2, its 3 nearest Lu (at first 2.20 to 2.28 Å away) move about 0.25 Å outwards. At a charge of +1, with one unpaired electron and 69% of the atoms' spin on three Lu and two Ba, its 3 nearest Lu (at first 2.20 to 2.28 Å away) move about 0.15 Å outwards. At a charge of 0, its 3 nearest Lu (at first 2.20 to 2.28 Å away) move about 0.05 Å outwards.", "The defect's own relaxation in DD-RSH-CAM gained 0.01 eV at +2, 0.01 eV at +1 and 0.03 eV at 0.", "At a charge of +1 the defect can capture a hole from the valence-band top, which frees 3.81 eV. The atoms then move, by 3.1 amu^½ Å in mass-weighted distance, and give 0.99 eV to phonons, so the emission peaks at 2.81 eV. Of that relaxation, 0.33 eV is the correction for the cell's size, mostly for the ions' polarisation beyond it. The motion and its forces are only those within the cell. By the forces that set off that motion, the phonons' mean energy is 47 meV, and so the Huang–Rhys factor is 21. That makes the band 0.51 eV wide at half its height in the cold, and 0.60 eV at 300 K. The two states' parabolas cross 2.0 eV up, which is the classical barrier to capture without light. Any error in DD-RSH-CAM's gap passes into these energies. Stiff modes rule the phonons' mean energy, so the Huang–Rhys factor is a lower bound. This hybrid's light wasn't checked against measurement.", "No run was made at a negative charge, since the search stops where PBEsol shows no level of the defect's own for more electrons, so such a state isn't ruled out.", "The levels on the other sites are only for information, and are from r²SCAN's energies in the first supercell, counted from HSE06's valence-band top. On O3 it costs 0.07 eV more in mid-gap, and has (+2/+1) at 2.79 eV; (+1/0) at 4.00 eV. On O2 it costs 0.94 eV more in mid-gap, and has (+2/+1) at 2.29 eV; (+1/0) at 3.61 eV. Another site is within 0.1 eV of the cheapest somewhere in the gap, and its donor and deepest levels may differ from the reported site's by over 0.25 eV, so the real crystal may have both sites' levels.", "The remaining notes are on the crystal's structure and ground state.", "Learned potentials relaxed some other structures of this formula and put them higher, and DFT didn't calculate them, so one may still be lower."]}, "run_times": {"this_property": ["Our DFT code, r²SCAN DFPT permittivity and Born charges with their ground state (28 atoms, 24 k-points, further k-points of its own for the field's response): 2.8 min on 4 vCPUs (Intel Xeon 6975P-C).", "Our DFT code, RPA@r²SCAN dielectric matrix at one q-point with its ground state (28 atoms, 3 k-points, 1,732 empty bands, 150 eV screening cutoff): 54 s on 16 vCPUs (AMD EPYC).", "Our DFT code, DD-RSH-CAM single point (28 atoms, 12 k-points): 2.3 min on 16 vCPUs (AMD EPYC).", "Our DFT code, DD-RSH-CAM's screened stand-in single point with band energies (28 atoms, 12 k-points, bands at 3 k-points): 4.2 min on 16 vCPUs (AMD EPYC).", "Our DFT code, r²SCAN single point (28 atoms, 24 k-points): 40 s on 4 vCPUs (Intel Xeon Platinum 8259CL).", "Our DFT code, HSE06 single point with band energies (28 atoms, 12 k-points, bands at 3 k-points): 2.3 min on 16 vCPUs (AMD EPYC).", "Our DFT code, r²SCAN single point with band energies (28 atoms, 48 k-points, bands at 4 k-points): 24 s on 4 vCPUs (AMD EPYC 9R45).", "Our DFT code, r²SCAN DFPT Γ-point phonons, permittivity and Born charges with their ground state (28 atoms, 24 k-points, further k-points of its own for the field's response): 7 s on one H100 GPU.", "pydefect, finite-size charge corrections, 23 runs: 2 to 4 s each on 4 vCPUs, summing to 51 s.", "Its runs, timed or not, include those on the perfect crystal, and the semilocal search for the defect's structures."]}}